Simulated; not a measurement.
{"formula": "EuSn(PO4)2", "space_group": "C2/m", "property": "plasma frequency and Fermi velocity", "method": {"name": "r²SCAN", "program": "The DFT code and BoltzTraP2 26.3.1", "known_error": "In our tests on 28 metals, its plasma frequencies missed the measured ones by 13% in the median and were mostly too high, most of all in the magnets Fe and FeSn, at 1.7 and 2.6 times the measured."}, "notes": ["BoltzTraP2 interpolated the bands from 914 irreducible k-points. The sums over the Fermi surface are at 300 K, without spin–orbit coupling. The plasma frequency is Drude's, unscreened. All electrons are taken to have one mean free path λ, which isn't calculated. Correlations that make electrons heavier are left out.", "r²SCAN puts europium's filled 4f states too high, so the real crystal may be a semiconductor, with no Fermi surface.", "These are the figures of the magnetic order that is given, and can change much with that order.", "The remaining notes are on the crystal's structure and ground state.", "r²SCAN can make the volume of a compound of divalent Eu 5% too small.", "r²SCAN can choose the wrong magnetic order in a metal."], "caution": "Some of these results are doubtful; see the notes after them.", "values": {"plasma_frequency_eV": 0.45, "rms_fermi_velocity_1e5_m_per_s": 1.21, "resistivity_times_mean_free_path_1e-16_ohm_m2": 539, "lowest_plasma_frequency_eV": 0.4, "highest_plasma_frequency_eV": 0.52, "resistivity_times_mean_free_path_along_best_axis_1e-16_ohm_m2": 422, "resistivity_times_mean_free_path_along_worst_axis_1e-16_ohm_m2": 684, "spin_polarisation_of_current_percent": 41}, "structure": {"cell": {"a": 8.071, "b": 5.261, "c": 7.534, "beta": 93.47}, "sites": [["Eu", "2a", 0, 0, 0], ["Sn", "2c", 0, 0, 0.5], ["P", "4i", 0.3686, 0, 0.7193], ["O", "4i", 0.2458, 0, 0.5565], ["O", "4i", 0.2992, 0, 0.9003], ["O", "8j", 0.0203, 0.259, 0.2966]], "relaxed_in": "r²SCAN", "starting_structure": "a calculated one, made by putting other elements into a structure from the Materials Project or the Crystallography Open Database and relaxing it with the learned potential PET-OMat"}, "ground_state": {"method": "r²SCAN", "program": "dft", "energy_above_hull_meV_per_atom": 16, "magnetic_order": "ferromagnetic", "kind_of_order_is_decided_in_this_method": false}, "notes_on_the_results": {"notes": ["The plasma frequency is 0.52 eV along b, 0.43 at 20° from a and 0.40 at 20° from the normal to the ab plane, with a root mean square of 0.45.", "The resistivity times λ is 422 × 10⁻¹⁶ Ω m² along b, 575 at 18° from [10−1] and 684 at 22° from [101], with a harmonic mean of 539.", "The mean plasma frequency is 0.38 eV for the majority spin and 0.25 eV for the minority spin, which add in squares. In these sums the two spins have 0.06 and 0.01 states per eV and atom, with root-mean-square velocities of 1.07 and 2.08 × 10⁵ m/s. With one relaxation time, the current's spin polarisation is 41%, in favour of the majority spin.", "In this method it has few carriers, whose number rests on a slight overlap of the bands, so these figures are only rough.", "The remaining notes are on the crystal's structure and ground state.", "Another structure of this formula, one built by analogy with a form of SrSnP₂O₈, in space group C2/c, lies 6 meV per atom below the crystal.", "Going by its formulas, the lowest mixture of competing phases holds more trivalent Eu than the crystal does. r²SCAN binds that ion too weakly, and so puts the crystal too low against that mixture.", "The magnetic order is undecided, since the lowest states are too close to rank with confidence.", "r²SCAN puts europium's filled 4f states too high, which often closes a gap, and then makes its magnetic order unreliable. In that functional the crystal's electrons nearly fill whole bands, so the real one may well be a semiconductor.", "Spin–orbit coupling takes the ground state's density of states at the Fermi level from 0.10 to 0.00 per eV per atom."]}, "run_times": {"this_property": ["r²SCAN single point with band energies, 5 runs (12 atoms, 576 k-points, spin-polarised): from 32 s (bands at 124 k-points) to 67 s (bands at 914 k-points) on 16 vCPUs (Intel Xeon), summing to 3.7 min.", "BoltzTraP2, band interpolation and Boltzmann transport, 3 runs (12 atoms, 9 bands): from 3 s (124 irreducible k-points) to 6 s (914 irreducible k-points) on 4 vCPUs (AMD EPYC), summing to 13 s.", "Together these used 60 vCPU-minutes."]}}